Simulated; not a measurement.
{"material": "amorphous Ta₆₃Ti₃₇ oxide", "nominal_atomic_percent": {"O": 69.83, "Ta": 19.0, "Ti": 11.16}, "how_its_cells_were_made": "The learned potential PET-MAD-S 1.6 cooled 6 melts of about 98 atoms (starting temperature 3900 to 4400 K) at 86 to 96 K/ps, with its pressure corrected to DFT's, to 45% of their starting temperature, and then to 300 K in a few ps. VASP, in r²SCAN+rVV10 without spin, then relaxed each glass's atoms and volume at 0 K. Springs kept the hot anions from pairing. So fast a quench leaves more disorder than a real glass has, and the composition may really crystallise or unmix.", "cell": "Number 4 of 6. One cell's values scatter about the glass's.", "atoms_in_the_cell": {"O": 72, "Ta": 20, "Ti": 11}, "structure": {"method": "A learned potential's quench, last relaxed in r²SCAN+rVV10 by our DFT code.", "cubic_cell_side_angstrom": 11.212, "positions_angstrom": {"O": [[9.5, 6.1, 9.91], [7.11, 5.7, 10.72], [0.41, 5.6, 0.3], [8.32, 8.79, 10.1], [0.39, 8.26, 9.33], [3.87, 8.27, 2.74], [9.13, 8.13, 7.76], [4.59, 3.59, 4.02], [4.63, 5.11, 6.6], [3.96, 7.3, 7.85], [1.77, 7.86, 0.52], [10.26, 8.3, 0.57], [7.57, 3.6, 8.06], [10.96, 3.62, 9.64], [5.84, 6.32, 2.65], [0.19, 3.58, 2.26], [4.01, 2.29, 6.39], [3.81, 1.95, 9.4], [9.84, 3.16, 4.11], [5.06, 9.59, 0.58], [2.62, 5.58, 4.92], [0.04, 6.14, 7.78], [10.05, 0.99, 3.06], [6.56, 2.16, 1.75], [7.96, 4.53, 3.42], [6.08, 9.4, 9.42], [7.18, 2.13, 4.44], [6.96, 0.31, 11.05], [8.34, 10.86, 4.64], [4.13, 10.32, 7.77], [11.06, 1.2, 5.28], [5.99, 1.27, 7.87], [1.36, 7.92, 3.72], [6.35, 2.98, 10.39], [2.16, 0.64, 7.27], [1.75, 8.47, 6.87], [1.01, 1.59, 11.08], [7.01, 7.82, 0.77], [0.45, 10.52, 1.3], [10.94, 10.03, 7.14], [2.07, 5.88, 9.57], [8.87, 3.47, 0.98], [8.03, 10.86, 7.96], [2.38, 10.19, 10.99], [8.67, 1.88, 9.66], [10.88, 1.5, 8.32], [6.13, 9.43, 3.61], [2.81, 4.08, 0.01], [4.11, 6.97, 0.28], [8.8, 6.07, 1.59], [9.46, 0.96, 0.54], [4.23, 7.57, 5.34], [2.63, 5.86, 2.33], [1.58, 1.23, 2.69], [1.8, 3.09, 4.76], [3.5, 10.03, 5.12], [8.49, 7.73, 3.74], [3.12, 10.44, 2.15], [6.31, 8.58, 6.79], [6.52, 6.26, 8.11], [8.14, 10.08, 1.71], [5.15, 4.46, 0.88], [3.75, 1.64, 0.86], [10.88, 10.73, 10.05], [2.35, 4.3, 7.28], [4.89, 0.7, 3.57], [10.59, 5.94, 3.28], [8.86, 1.71, 6.58], [6.84, 6.17, 5.3], [10.61, 7.68, 5.6], [4.66, 4.54, 9.3], [10.13, 9.49, 3.24]], "Ta": [[4.35, 3.05, 10.98], [7.53, 9.14, 8.16], [4.11, 1.05, 7.8], [0.48, 2.36, 3.68], [8.89, 1.46, 4.74], [6.63, 4.74, 9.14], [3.39, 8.86, 0.97], [6.83, 9.67, 11.14], [0.02, 5.35, 9.56], [10.99, 8.03, 7.49], [8.79, 7.18, 0.07], [3.41, 3.91, 5.47], [3.5, 8.88, 6.69], [10.68, 7.74, 3.8], [3.38, 5.49, 8.2], [9.64, 4.43, 2.46], [7.77, 2.04, 0.27], [2.24, 5.87, 0.53], [0.37, 0.52, 6.97], [2.1, 0.57, 0.98]], "Ti": [[7.38, 6.2, 3.58], [5.72, 6.17, 0.86], [7.91, 9.5, 3.47], [0.44, 9.24, 10.84], [7.78, 1.65, 8.05], [9.99, 10.85, 1.88], [2.9, 6.97, 3.84], [10.61, 1.33, 10.15], [4.4, 10.13, 3.59], [5.68, 6.8, 6.45], [5.72, 2.25, 3.38]]}}, "density": {"method": "The volume that VASP's r²SCAN+rVV10 gave after the learned potential's quench.", "known_error": "It was 4% from the measured density (root mean square) in 45 oxide glasses and dense films.", "g_per_cm3": 6.24}, "thermal_conductivity": {"method": "Calculated by the harmonic theory of Allen and Feldman, in r²SCAN+rVV10 without spin, by our plane-wave PAW DFT code. That relaxed the cell's atoms again at its volume, to 0.003 eV/Å, and found its force constants by perturbation theory, at 500 eV and Γ. They were interpolated to 4×4×4 wavevectors, with the long-ranged forces of the Born charges. A mode's diffusivity sums its couplings to the others by the heat flux, and we gave that sum's delta function a Gaussian's standard deviation of 1.1 meV, which is four spacings of the lower half of the modes. The modes have Bose–Einstein statistics, and the structure is frozen at every temperature. Anharmonicity, the long free paths of sound waves, any electrons' heat and a film's interfaces are left out.", "known_error": "It usually reads low, and it failed its check on films. For about 55 bulk oxide glasses at room temperature, it gave a median 0.8 of the measured value, and 0.65 to 1.1 for eight in ten. About a quarter of those were measured as diffusivities, which we multiplied by our own heat capacities. For 19 oxide and nitride films the median was 0.8 too, but that range was 0.5 to 1.6, and it predicted the changes between one laboratory's films no better than assuming none. In–Zn and In–Ga–Zn oxides read 0.45 to 0.75, and no oxide of Hf or Zr could be checked. Other temperatures are nearly unchecked, and the cold values can be much lower still, as Si₃N₄'s was at 100 K.", "cautions": ["Some of these results are doubtful; see the notes after them."], "at_300_k_w_per_m_k": 0.757, "along_x_y_and_z_at_300_k_w_per_m_k": [0.769, 0.779, 0.722], "by_temperature_w_per_m_k": {"100 K": 0.403, "150 K": 0.538, "200 K": 0.634, "250 K": 0.704, "300 K": 0.757, "400 K": 0.827, "500 K": 0.869, "600 K": 0.895}, "notes_on_the_results": {"cautions": ["In this cell, some interpolated modes away from Γ are imaginary, and are left out.", "In this cell, halving or doubling the Gaussian changes the value at 100 K by 17%."]}}, "dielectric_response": {"method": "Perturbation theory in r²SCAN+rVV10 by our DFT code, on a shifted 2×2×2 mesh, with the ions' part from the harmonic modes at Γ. One soft mode can dominate that part in a cell.", "known_error": "These weren't themselves checked against measurements. In 356 oxide cells both constants were a median 2% above those of a method in VASP, whose static constant erred by about 25% against measured oxides. That one was 1.6 to 1.8 times too high for five of nine films with much La or Zr, and only 0.4 to 0.6 of the four highest measured constants, those of Nb₂O₅, SrTa₂O₆, LaLuO₃ and a bismuth borate.", "electronic_dielectric_constant": 4.5, "static_dielectric_constant": 21.2, "mean_born_charges_e": {"O": -2.57, "Ta": 6.35, "Ti": 5.29}}, "run_times": ["r²SCAN+rVV10 relaxation, perturbation theory with a field and Allen–Feldman sums in our DFT code (103 atoms): 750 s on 16 vCPUs (AMD EPYC)."]}